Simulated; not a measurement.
{"formula": "CsRbTiBr6", "space_group": "P312", "property": "effective masses", "method": {"name": "r²SCAN+rVV10 without spin–orbit coupling or phonons, as the bare bands' conductivity masses, averaged over each edge's carriers at 300 K", "program": "The DFT code and BoltzTraP2 26.3.1"}, "notes": ["A carrier's mass is the harmonic mean over directions.", "The distance to the next band is the least at one k-point, among the states within 0.1 eV of the edge.", "Coordinates of k are in the reciprocal axes of the conventional cell.", "The remaining notes are on the crystal's structure and ground state.", "The gap of a halide in r²SCAN+rVV10 is typically 25 to 35% too narrow, by our tests."], "caution": "Some of these results are doubtful; see the notes after them.", "values": {"electron_mass_mₑ": 10, "electron_masses_by_direction_mₑ": {"in the ab plane": 36, "along c": 4.3}, "electron_density_of_states_mass_mₑ": 9.4, "effective_density_of_conduction_states_at_300_K_per_cm3": 7.3e+20, "conduction_bottom_at": "Γ", "distance_to_the_next_conduction_band_eV": 0.0, "hole_mass_mₑ": 11, "hole_masses_by_direction_mₑ": {"in the ab plane": 46, "along c": 4.3}, "hole_density_of_states_mass_mₑ": 20, "effective_density_of_valence_states_at_300_K_per_cm3": 2.2e+21, "valence_top_at": "near k = (0.57, −0.13, 0.28)", "distance_to_the_next_valence_band_eV": 0.0}, "structure": {"cell": {"a": 8.048, "c": 6.534}, "sites": [["Cs", "1a", 0, 0, 0], ["Rb", "1d", "1/3", "2/3", 0.5], ["Ti", "1f", "2/3", "1/3", 0.5], ["Br", "6l", 0.4148, 0.0774, 0.7249]], "relaxed_in": "r²SCAN+rVV10", "starting_structure": "a calculated one from the Alexandria database"}, "ground_state": {"method": "r²SCAN+rVV10", "program": "dft", "energy_above_hull_meV_per_atom": 129, "magnetic_order": "none"}, "notes_on_the_results": {"notes": ["The valence band comes within 0.02 eV of its top at Γ too."], "on_the_method": {"known_error": "We have no test on bands as narrow as its electrons' and holes', whose masses depend strongly on the functional, and whose real carriers often hop as small polarons."}}, "run_times": {"this_property": ["r²SCAN+rVV10 single point with band energies, 2 runs (9 atoms, 36 k-points): 11 s (bands at 1 k-point) and 21 s (bands at 26 k-points) on 4 vCPUs (Intel Xeon).", "r²SCAN+rVV10 single point with band energies, 4 runs (9 atoms, 36 k-points): from 12 s (bands at 79 k-points) to 38 s (bands at 320 k-points) on 16 vCPUs (Intel Xeon), summing to 99 s.", "BoltzTraP2, band interpolation and Boltzmann transport (9 atoms, 9 bands, 217 irreducible k-points): 6 s on 4 vCPUs (AMD EPYC).", "Together these used 29 vCPU-minutes."]}}